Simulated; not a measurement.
{"formula": "Zr4Ga3Al", "space_group": "Pmm2", "property": "optical response and colour of a metal", "method": {"name": "r²SCAN", "program": "dft", "known_error": "In our tests on 21 metals, its reflectance near 633 nm missed the measured one by 4 percentage points in the median, but by 19 to 28 in copper, TiN and AuAl₂, and in an earlier test by 38 in VN."}, "notes": ["The spectrum is that of independent particles, without local fields or spin–orbit coupling. The free electrons' damping isn't calculated, but taken as 0.1 eV. The transitions between bands are smeared by 0.1 eV, and their lifetimes, which would smooth peaks and dips, are left out.", "A reflectance is a flat surface's at normal incidence, and the colour is that of its mirror reflection in daylight. They and ε are means over polarisations. The film is free-standing and has that mean ε, and the sunlight is AM1.5G. The sphere is far smaller than the wavelength, and a value for a range is a mean over photon energy.", "The lowest plasmon is taken as the first energy at which ε₁ rises through zero with an ε₂ under 2, or under 5 if that zero is sharp. The strongest peak of energy loss can lie far higher. Over 8 eV ε₁ often grazes zero, so the plasmon can be many eV wide, and another zero could have counted. Its energy hasn't been tested against measurement."], "values": {"unscreened_plasma_energy_of_free_electrons_eV": 3.91, "least_unscreened_plasma_energy_over_polarisations_eV": 2.85, "polarisation_of_plasmon_and_onset": "along a", "lowest_plasmon_eV": 15.76, "interband_onset_eV": null, "reflectance_percent": {"450 nm": 43, "550 nm": 39, "633 nm": 44, "650 nm": 45}, "permittivity_at_633_nm": {"ε1": 1.9, "ε2": 12}, "interband_ε2": {"0.5 eV": 30, "0.75 eV": 29, "1 eV": 26, "1.25 eV": 20, "1.5 eV": 18, "2 eV": 12, "3 eV": 13, "5 eV": 9.2}, "colour_CIELAB": {"L*": 70, "a*": 4, "b*": -2, "C*": 4}, "sunlight_absorbed_by_an_opaque_piece_percent": 49, "daylight_through_a_10_nm_film_percent": 36, "width_of_hyperbolic_range_eV": 0.0, "absorption_of_a_small_sphere_in_water_um2_per_um3": {"400 to 700 nm": 16, "700 to 1350 nm": 7.1}, "mean_interband_ε2_from_800_to_2500_nm": 24}, "structure": {"cell": {"a": 3.842, "b": 3.943, "c": 10.267}, "sites": [["Zr", "1a", 0, 0, 0], ["Zr", "1b", 0, 0.5, 0.4978], ["Zr", "1c", 0.5, 0, 0.7108], ["Zr", "1d", 0.5, 0.5, 0.2129], ["Ga", "1a", 0, 0, 0.2761], ["Ga", "1b", 0, 0.5, 0.7736], ["Ga", "1c", 0.5, 0, 0.4361], ["Al", "1d", 0.5, 0.5, 0.9331]], "relaxed_in": "r²SCAN", "starting_structure": "a calculated one from the Alexandria database"}, "ground_state": {"method": "r²SCAN", "program": "dft", "energy_above_hull_meV_per_atom": 13, "magnetic_order": "none"}, "notes_on_the_results": {"notes": ["The free electrons' plasma energy is 3.91 eV (5.3 along a, 2.9 along b and 3.2 along c). The plasmon is given for light polarised along a, where the crystal conducts best. That polarisation's ε₁ first rises through zero at 1.76 eV, but with an ε₂ of 12 that is too damped to count as a plasmon. The lowest zero that is sharp, or has little loss, is the plasmon at 15.76 eV.", "Up to 8 eV, the mean ε₂ of the transitions between bands has a local peak of 14 at 6.3 eV. For light polarised along a, the ε₂ of the transitions between bands is already over 1 at 0.3 eV, the lowest energy that is looked at, so no onset is given. A clear window, in which it stays under 1 just above the plasmon, is looked for only where the plasmon lies under 5 eV.", "At 633 nm, by axis, ε is 1.5 + 11i along a, 6.1 + 12i along b and −1.9 + 13i along c. Depending on the polarisation, it reflects 42% along a, 40% along b and 50% along c, a contrast of 10 points.", "The absorption of a small sphere of it in water has no strong, clear peak between 0.5 and 5 eV, but rises to 41 μm² per μm³ by 5 eV. The sphere's plasmon needs ε₁ near −3.5 and a small ε₂.", "From 0.42 eV to 2.06 eV, ε₁ is negative for one polarisation and positive for another, and that is the widest of several such stretches. But to count as hyperbolic it has to be larger in size than ε₂ in both, and no such range is 0.05 eV wide. Within that stretch it comes nearest at 0.57 eV, where ε is −57 + 31i along a, 18 + 35i along b and −12 + 50i along c."]}, "run_times": {"this_property": ["r²SCAN single point with independent-particle optics (8 atoms, 384 k-points, 192-point k-mesh for the optics, 113 bands, k·p interpolation between the k-points): 95 s on 4 vCPUs (AMD EPYC)."]}}